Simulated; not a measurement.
{"formula": "Gd2H2IBr3", "space_group": "P3m1", "property": "magnetic ordering temperature, exchange couplings and magnons", "method": {"name": "r²SCAN+rVV10 fit to collinear orders' energies, with a classical Monte Carlo", "program": "The DFT code and UppASD 6.0.2", "known_error": "Our tests had too few crystals with such spins to give its error."}, "notes": ["These values belong to the calculated collinear order, which may well not be the real one, and another order would have others.", "The couplings are from the energies of collinear orders, with the relaxed crystal held. 19 runs were made, in cells of up to 32 atoms. The k-meshes have 12 to 72 points.", "The model leaves out anisotropy, which can hold a collinear order against a small gain.", "The Curie–Weiss temperature is much rougher than an ordering temperature, and can have the wrong sign where couplings compete.", "A coupling's neighbours are the number of such pairs that an atom of its first site has, on average.", "With the same couplings, quantum spins S would have mean-field and Curie–Weiss temperatures (S + 1)/S times as large as these classical ones.", "The model leaves out the spins' dipolar energy, which matters where they order at a few kelvin.", "An element's sites are numbered as they come in the structure.", "The values leave out spin–orbit coupling.", "The remaining notes are on the crystal's structure and ground state.", "The gap of a halide in r²SCAN+rVV10 is typically 25 to 35% too narrow, by our tests.", "With spin–orbit coupling a gap in r²SCAN+rVV10 is usually too narrow, so it needn't be nearer the real one than the gap without.", "r²SCAN+rVV10 can choose the wrong magnetic order, or give one to a crystal that really has none."], "caution": "Some of these results are doubtful; see the notes after them.", "structure": {"cell": {"a": 3.906, "c": 14.34}, "sites": [["Gd", "1a", 0, 0, 0], ["Gd", "1a", 0, 0, 0.4834], ["H", "1b", "1/3", "2/3", 0.4836], ["H", "1c", "2/3", "1/3", 0.9974], ["I", "1b", "1/3", "2/3", 0.8489], ["Br", "1b", "1/3", "2/3", 0.1322], ["Br", "1c", "2/3", "1/3", 0.3508], ["Br", "1c", "2/3", "1/3", 0.6164]], "relaxed_in": "r²SCAN+rVV10", "starting_structure": "a calculated one from the Open Quantum Materials Database"}, "values": {"neel_temperature_K": null, "mean_field_temperature_K": null, "curie_weiss_temperature_K": -17, "model_keeps_the_order": false, "magnon_bandwidth_meV": null, "mean_spins_with_what_they_induce_μB": {"Gd1": 7.0, "Gd2": 7.0}, "chief_couplings": [{"pair": "Gd1–Gd1", "distance_Å": 3.91, "neighbours": 6, "spins": "67% opposed", "J_meV": -0.68}, {"pair": "Gd2–Gd2", "distance_Å": 3.91, "neighbours": 6, "spins": "67% opposed", "J_meV": -0.75}]}, "ground_state": {"method": "r²SCAN+rVV10", "program": "dft", "energy_above_hull_meV_per_atom": 4, "magnetic_order": "antiferromagnetic"}, "notes_on_the_results": {"notes": ["They are fitted to E = −Σ J e·e over pairs of unit vectors, so a positive J favours parallel spins. There are 7 couplings, out to 7.8 Å, which take in those of longer bonds. Of the couplings, 5 are too small to tell from none, and taken as none. The fit has no separate term for one bond within that reach, at 7.81 Å, so its coupling is either missing or taken in by others. The fit misses the energies by 0.02 meV per spin, where those energies span 2.9 meV per spin.", "All of one atom's couplings add up to: Gd1 +1.37, Gd2 +1.49 meV. In such a sum each counts as positive where it favours this order. In the model, parallel spins lie 2.9 meV per spin above this order, with the structure held.", "Cooled in UppASD, the model ends in a spiral or canted state, 0.36 meV per spin below this order. That gain is 33.3% of the cooled state's energy. In that state the Gd2–Gd2 pairs at 3.91 Å that are parallel in this order have a mean cosine of −0.50, and the Gd1–Gd1 pairs at 3.91 Å that are parallel in this order have a mean cosine of −0.50.", "In a classical Monte Carlo (UppASD) the cooled state orders at 2.6 K, against 8.7 K in mean field. Since that state isn't the collinear order that was calculated, neither of its temperatures is given as a value. In one direction its order has next to no stiffness, since its layers or chains are hardly coupled or since couplings cancel, and a lone layer or chain of such spins never quite orders. So the Monte Carlo's figure is only an estimate: the temperature at which the order spreads across the finite sample that was simulated, or across one of its layers. Whether and where the real crystal orders would depend on its anisotropy and on quantum fluctuations, which are left out."]}, "run_times": {"this_property": ["r²SCAN+rVV10 single point, 7 runs (spin-polarised): from 19 s (8 atoms, 72 k-points) to 50 s (16 atoms, 24 k-points) on 4 vCPUs (Intel Xeon), summing to 3.6 min.", "r²SCAN+rVV10 single point, 12 runs (32 atoms, spin-polarised): from 9 s to 51 s (both of those: 18 k-points) on 16 vCPUs, summing to 5.6 min.", "UppASD, classical Heisenberg Monte Carlo temperature scan with the model's ground state (4 spins and 12 couplings per cell, supercells of some thousands of spins): 30 s on 16 vCPUs (AMD EPYC).", "Together these used 1.9 vCPU-hours."]}}